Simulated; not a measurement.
{"formula": "Cs3AlO3", "space_group": "P2_1/c", "property": "phonon spectrum", "method": {"name": "harmonic phonons by finite displacements in r²SCAN", "program": "Our DFT code for the forces and phonopy 4.13 for the interpolation, with our own scripts for the force constants and sums", "known_error": "In our tests of r²SCAN on insulators without moments, the highest optical frequency at Γ, without any longitudinal shift, was typically 1.3% from the measured one (91 crystals) and the entropy at 298 K 1.2% (62), with nine in ten within about 6 and 4%, but one soft polar mode was 30% too low."}, "notes": ["The force constants are from frozen waves at 8 distinct wavevectors, on a superlattice that is at least 14 Å across.", "The LO–TO splitting is from Born charges and ε∞ found by perturbation theory in our DFT code with r²SCAN.", "The optical frequencies at Γ are without the shift of the longitudinal modes.", "The sums over the modes are given whether or not the crystal survives to each temperature, and leave out anharmonicity and thermal expansion.", "An instability between the calculated wavevectors could be missed, as could a weak one to a uniform strain.", "The Debye temperature is that of a Debye spectrum with the same mean frequency, and can lie far from the usual one, which rests on the sound waves.", "The dispersion's lines are in the reciprocal axes of the conventional cell, and run from Γ up to the wave that doubles the primitive cell. A point with * is interpolated, which is least sure for the lowest branches, and can make a real mode imaginary. At ζ = 0 the longitudinal modes have their shift for that direction.", "Wavevectors q are in the reciprocal axes of the conventional cell.", "The remaining notes are on the crystal's structure and ground state.", "The gap in r²SCAN is typically 20 to 30% too narrow, by our tests."], "structure": {"cell": {"a": 7.922, "b": 12.763, "c": 7.209, "beta": 114.61}, "sites": [["Cs", "4e", 0.019, 0.1509, 0.4369], ["Cs", "4e", 0.2258, 0.0625, 0.0144], ["Cs", "4e", 0.4266, 0.6959, 0.6317], ["Al", "4e", 0.3592, 0.5446, 0.0138], ["O", "4e", 0.1731, 0.5994, 0.8032], ["O", "4e", 0.3346, 0.5614, 0.2421], ["O", "4e", 0.4142, 0.0892, 0.4678]], "relaxed_in": "r²SCAN", "starting_structure": "a calculated one from the Materials Project"}, "values": {"has_imaginary_modes": false, "highest_frequency_cm-1": 780, "optical_frequencies_at_gamma_cm-1": [24, 26, 34, 34, 38, 41, 43, 46, 46, 46, 47, 50, 52, 56, 56, 60, 63, 63, 68, 68, 70, 70, 73, 74, 82, 83, 84, 86, 88, 89, 94, 94, 97, 114, 118, 124, 131, 136, 139, 141, 142, 144, 151, 157, 163, 167, 174, 189, 192, 273, 277, 292, 292, 294, 299, 306, 308, 343, 348, 385, 388, 434, 434, 460, 466, 523, 524, 606, 607, 613, 626, 626, 633, 672, 689, 718, 718, 735, 736, 750, 750], "highest_longitudinal_frequency_at_gamma_cm-1": 780, "frequencies_at_zone_boundary_cm-1": {"q = (0, 1/2, 0)": [14, 14, 20, 20, 30, 30, 33, 33, 42, 42, 45, 45, 50, 50, 51, 51, 54, 54, 60, 60, 65, 65, 70, 70, 70, 70, 79, 79, 85, 85, 89, 89, 92, 92, 95, 95, 122, 122, 131, 131, 139, 139, 142, 142, 153, 153, 167, 167, 177, 177, 192, 192, 275, 275, 293, 293, 299, 299, 307, 307, 347, 347, 386, 386, 435, 435, 463, 463, 524, 524, 607, 607, 626, 626, 634, 634, 690, 690, 718, 718, 736, 736, 750, 750], "q = (1/2, 1/2, 0)": [23, 23, 31, 31, 35, 35, 39, 39, 40, 40, 44, 44, 50, 50, 52, 52, 59, 59, 64, 64, 66, 66, 70, 70, 77, 77, 79, 79, 85, 85, 88, 88, 92, 92, 95, 95, 112, 112, 131, 131, 141, 141, 144, 144, 156, 156, 162, 162, 170, 170, 186, 186, 291, 291, 296, 296, 303, 303, 308, 308, 348, 348, 383, 383, 432, 432, 456, 456, 524, 524, 619, 619, 624, 624, 627, 627, 691, 691, 729, 729, 735, 735, 752, 752], "q = (0, 0, 1/2)": [25, 25, 30, 30, 35, 35, 39, 39, 41, 41, 45, 45, 48, 48, 49, 49, 60, 60, 63, 63, 69, 69, 72, 72, 76, 76, 78, 78, 84, 84, 88, 88, 92, 92, 97, 97, 111, 111, 118, 118, 132, 132, 144, 144, 150, 150, 165, 165, 192, 192, 202, 202, 281, 281, 292, 292, 300, 300, 307, 307, 347, 347, 384, 384, 430, 430, 461, 461, 523, 523, 606, 606, 622, 622, 626, 626, 675, 675, 719, 719, 756, 756, 767, 767], "q = (1/2, 0, 0)": [26, 27, 28, 30, 37, 37, 40, 42, 42, 42, 43, 46, 48, 49, 50, 52, 56, 58, 60, 63, 65, 67, 72, 72, 73, 78, 79, 80, 80, 84, 86, 88, 91, 93, 96, 102, 108, 127, 128, 133, 134, 139, 143, 145, 154, 155, 158, 163, 170, 174, 184, 191, 286, 292, 294, 302, 302, 304, 308, 308, 345, 350, 379, 391, 430, 432, 454, 458, 523, 525, 612, 618, 620, 627, 627, 633, 681, 704, 724, 732, 736, 736, 752, 753], "q = (0, 1/2, 1/2)": [28, 28, 28, 28, 36, 36, 37, 37, 41, 41, 44, 44, 48, 48, 52, 52, 56, 56, 64, 64, 64, 64, 73, 73, 76, 76, 82, 82, 84, 84, 86, 86, 92, 92, 101, 101, 113, 113, 118, 118, 131, 131, 143, 143, 149, 149, 165, 165, 192, 192, 203, 203, 281, 281, 293, 293, 299, 299, 307, 307, 347, 347, 385, 385, 430, 430, 460, 460, 523, 523, 606, 606, 623, 623, 626, 626, 675, 675, 719, 719, 758, 758, 765, 765], "q = (1/2, 0, 1/2)": [29, 29, 31, 31, 37, 37, 41, 41, 42, 42, 47, 47, 48, 48, 53, 53, 59, 59, 62, 62, 67, 67, 72, 72, 76, 76, 78, 78, 82, 82, 83, 83, 89, 89, 98, 98, 105, 105, 111, 111, 139, 139, 149, 149, 153, 153, 172, 172, 175, 175, 193, 193, 280, 280, 293, 293, 304, 304, 318, 318, 351, 351, 381, 381, 434, 434, 455, 455, 524, 524, 618, 618, 619, 619, 627, 627, 679, 679, 721, 721, 747, 747, 764, 764], "q = (1/2, 1/2, 1/2)": [30, 30, 31, 31, 37, 37, 39, 39, 43, 43, 46, 46, 48, 48, 54, 54, 56, 56, 66, 66, 66, 66, 72, 72, 76, 76, 78, 78, 81, 81, 86, 86, 87, 87, 98, 98, 106, 106, 110, 110, 139, 139, 150, 150, 152, 152, 168, 168, 178, 178, 193, 193, 280, 280, 295, 295, 302, 302, 318, 318, 350, 350, 382, 382, 434, 434, 455, 455, 524, 524, 615, 615, 622, 622, 627, 627, 680, 680, 721, 721, 749, 749, 763, 763]}, "dispersion_cm-1": {"(ζ, 0, 0)": {"ζ = 0": [0, 0, 0, 24, 26, 34, 37, 38, 41, 43, 46, 46, 46, 47, 51, 52, 56, 56, 60, 63, 65, 68, 69, 70, 70, 73, 74, 82, 83, 84, 86, 88, 89, 94, 94, 97, 114, 118, 124, 131, 136, 141, 141, 144, 151, 157, 163, 167, 173, 189, 192, 202, 273, 277, 292, 292, 294, 304, 306, 308, 343, 363, 385, 388, 434, 435, 460, 466, 523, 524, 606, 613, 617, 626, 626, 645, 672, 715, 718, 718, 736, 740, 750, 750], "ζ = 1/4*": [16, 18, 27, 30, 32, 34, 37, 39, 40, 42, 43, 46, 48, 50, 52, 56, 56, 58, 59, 61, 61, 66, 67, 72, 74, 77, 79, 80, 82, 84, 85, 89, 90, 94, 94, 98, 110, 122, 126, 131, 131, 141, 144, 152, 152, 156, 157, 168, 169, 182, 187, 195, 280, 291, 292, 295, 298, 303, 306, 307, 342, 357, 383, 390, 432, 433, 457, 462, 523, 524, 612, 613, 618, 626, 627, 639, 677, 708, 721, 726, 736, 739, 751, 751], "ζ = 1/2": [26, 27, 28, 30, 37, 37, 40, 42, 42, 42, 43, 46, 48, 49, 50, 52, 56, 58, 60, 63, 65, 67, 72, 72, 73, 78, 79, 80, 80, 84, 86, 88, 91, 93, 96, 102, 108, 127, 128, 133, 134, 139, 143, 145, 154, 155, 158, 163, 170, 174, 184, 191, 286, 292, 294, 302, 302, 304, 308, 308, 345, 350, 379, 391, 430, 432, 454, 458, 523, 525, 612, 618, 620, 627, 627, 633, 681, 704, 724, 732, 736, 736, 752, 753]}, "(0, ζ, 0)": {"ζ = 0": [0, 0, 0, 24, 26, 34, 34, 38, 41, 43, 46, 46, 47, 49, 50, 53, 56, 56, 62, 63, 63, 68, 68, 70, 70, 73, 74, 82, 83, 85, 86, 88, 89, 94, 94, 97, 118, 124, 131, 136, 138, 139, 142, 143, 151, 157, 163, 167, 174, 181, 189, 194, 273, 277, 292, 294, 299, 299, 306, 308, 347, 348, 385, 388, 434, 435, 460, 466, 523, 524, 607, 607, 626, 626, 633, 635, 689, 690, 718, 718, 735, 736, 750, 750], "ζ = 1/4*": [8, 11, 16, 20, 27, 32, 33, 40, 41, 44, 45, 45, 47, 49, 52, 53, 54, 56, 61, 62, 63, 68, 69, 69, 70, 71, 76, 81, 83, 86, 87, 87, 91, 94, 94, 96, 120, 123, 130, 134, 138, 139, 142, 143, 152, 155, 165, 167, 175, 180, 190, 193, 274, 276, 292, 293, 299, 299, 307, 308, 347, 347, 385, 388, 434, 435, 461, 465, 523, 524, 607, 607, 626, 626, 633, 635, 689, 690, 718, 718, 735, 736, 750, 750], "ζ = 1/2": [14, 14, 20, 20, 30, 30, 33, 33, 42, 42, 45, 45, 50, 50, 51, 51, 54, 54, 60, 60, 65, 65, 70, 70, 70, 70, 79, 79, 85, 85, 89, 89, 92, 92, 95, 95, 122, 122, 131, 131, 139, 139, 142, 142, 153, 153, 167, 167, 177, 177, 192, 192, 275, 275, 293, 293, 299, 299, 307, 307, 347, 347, 386, 386, 435, 435, 463, 463, 524, 524, 607, 607, 626, 626, 634, 634, 690, 690, 718, 718, 736, 736, 750, 750]}, "(0, 0, ζ)": {"ζ = 0": [0, 0, 0, 24, 26, 34, 35, 38, 41, 43, 46, 46, 46, 47, 51, 52, 56, 56, 60, 63, 63, 68, 70, 70, 70, 73, 74, 82, 83, 84, 86, 88, 89, 94, 94, 97, 114, 118, 124, 131, 136, 141, 142, 144, 151, 157, 162, 167, 173, 189, 192, 214, 273, 277, 292, 292, 294, 299, 306, 308, 343, 348, 385, 388, 434, 444, 460, 466, 523, 524, 606, 607, 613, 626, 626, 634, 672, 689, 718, 718, 736, 750, 750, 780], "ζ = 1/4*": [16, 17, 31, 31, 34, 37, 38, 39, 41, 42, 44, 45, 45, 47, 47, 52, 57, 57, 61, 62, 63, 67, 70, 72, 74, 79, 79, 80, 83, 84, 87, 88, 89, 92, 93, 99, 108, 116, 124, 126, 127, 142, 143, 148, 150, 156, 158, 171, 185, 190, 192, 208, 277, 280, 289, 292, 297, 303, 306, 307, 344, 348, 383, 387, 432, 438, 461, 463, 523, 524, 607, 607, 616, 626, 626, 631, 673, 681, 718, 720, 748, 753, 755, 777], "ζ = 1/2": [25, 25, 30, 30, 35, 35, 39, 39, 41, 41, 45, 45, 48, 48, 49, 49, 60, 60, 63, 63, 69, 69, 72, 72, 76, 76, 78, 78, 84, 84, 88, 88, 92, 92, 97, 97, 111, 111, 118, 118, 132, 132, 144, 144, 150, 150, 165, 165, 192, 192, 202, 202, 281, 281, 292, 292, 300, 300, 307, 307, 347, 347, 384, 384, 430, 430, 461, 461, 523, 523, 606, 606, 622, 622, 626, 626, 675, 675, 719, 719, 756, 756, 767, 767]}}, "density_of_states": {"bin_width_cm-1": 40, "percent_of_modes": [10, 23, 13, 9, 7, 0, 1, 9, 2, 2, 2, 2, 0, 2, 0, 7, 1, 2, 5, 1]}, "mean_frequency_cm-1": 248, "mean_frequency_by_element_cm-1": {"Cs": 66, "Al": 458, "O": 359}, "debye_temperature_of_the_mean_frequency_K": 475, "widest_gap_cm-1": 81, "branch_groups": [{"branches": 52, "range_cm-1": [0, 214], "kinetic_energy_percent": {"Cs": 69, "O": 25}}, {"branches": 8, "range_cm-1": [273, 319], "kinetic_energy_percent": {"O": 85, "Al": 15}}, {"branches": 2, "range_cm-1": [342, 367], "kinetic_energy_percent": {"O": 88, "Al": 12}}, {"branches": 2, "range_cm-1": [379, 391], "kinetic_energy_percent": {"Al": 59, "O": 41}}, {"branches": 2, "range_cm-1": [430, 444], "kinetic_energy_percent": {"O": 87, "Al": 13}}, {"branches": 2, "range_cm-1": [454, 466], "kinetic_energy_percent": {"O": 63, "Al": 37}}, {"branches": 2, "range_cm-1": [523, 525], "kinetic_energy_percent": {"O": 78, "Al": 22}}, {"branches": 6, "range_cm-1": [606, 645], "kinetic_energy_percent": {"O": 77, "Al": 22}}, {"branches": 8, "range_cm-1": [672, 780], "kinetic_energy_percent": {"O": 53, "Al": 47}}], "zero_point_energy_meV_per_atom": 46.0, "vibrational_free_energy_meV_per_atom": {"50 K": 45, "100 K": 38, "200 K": 16, "298 K": -16, "600 K": -152, "1000 K": -390}, "vibrational_entropy_J_per_K_mol_atoms": {"50 K": 7.4, "100 K": 15.7, "200 K": 27.0, "298 K": 35.0, "600 K": 50.8, "1000 K": 63.1}, "isochoric_heat_capacity_J_per_K_mol_atoms": {"50 K": 9.6, "100 K": 14.1, "200 K": 18.7, "298 K": 21.1, "600 K": 23.7, "1000 K": 24.5}, "isochoric_specific_heat_at_298_K_J_per_g_K": 0.311, "mean_on_site_force_constant_N_per_m": {"Cs": 42, "Al": 423, "O": 164}, "rms_displacement_along_one_axis_at_298_K_Å": {"Cs": 0.159, "Al": 0.117, "O": 0.151}, "rms_displacement_along_one_axis_at_0_K_Å": {"Cs": 0.049, "Al": 0.05, "O": 0.07}, "rms_displacement_by_axis_at_298_K_Å": {"Cs": {"a": 0.155, "b": 0.165, "c": 0.153}, "Al": {"a": 0.107, "b": 0.131, "c": 0.11}, "O": {"a": 0.135, "b": 0.179, "c": 0.134}}}, "ground_state": {"method": "r²SCAN", "program": "our DFT code", "energy_above_hull_meV_per_atom": 0, "magnetic_order": "none"}, "notes_on_the_results": {"notes": ["The zone's boundary is listed only where a wave doubles the cell. The softest mode there has 86% of its kinetic energy on Cs. Cs moves furthest.", "The remaining notes are on the crystal's structure and ground state.", "An estimate puts this formula's other structure higher. It rests on a stored DFT result in ABINIT's r²SCAN, shifted by a fit to the scale of our DFT code's r²SCAN. Only the shift depends on a structure that a learned potential relaxed."]}, "run_times": {"this_property": ["Our DFT code, r²SCAN single point, 192 runs: from 11 s (28 atoms, 32 k-points) to 42 s (56 atoms, 16 k-points) on 16 vCPUs (AMD EPYC), summing to 92 min.", "Our DFT code, r²SCAN DFPT permittivity and Born charges with their ground state (28 atoms, 32 k-points, further k-points of its own for the field's response): 42 s on 16 vCPUs (AMD EPYC).", "phonopy, phonon spectrum and thermal properties from given force constants (28 atoms): 6 s on 4 vCPUs (AMD EPYC).", "phonopy, phonon density of states from given force constants (28 atoms): 3 s on 4 vCPUs (AMD EPYC).", "phonopy, phonon dispersion from given force constants (28 atoms): 2 s on 4 vCPUs (AMD EPYC).", "Together these used 25 vCPU-hours."]}}